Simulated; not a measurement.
{"series": "Capture at the (+2/+1) level of B_Ga in wurtzite GaN, alone and with a neighbouring defect", "what_changes": "the neighbour", "about": "These values are gathered from the members' own records, and the series may have further members that aren't given here. A pair of members is compared in the methods that have both. The methods disagree on it if two put it in opposite orders, each by more than any stated margin, and it's otherwise too close to tell if one is within that margin. Signs are counted likewise. A percentage is null where the mean size is within the margin. Agreement between methods doesn't show that they're right.", "quantities": [{"quantity": "the level above the valence band, in eV", "methods_and_checks": ["DFT, in supercells of 120 to 224 sites, with the screened hybrid HSE06, r²SCAN with 1/ε∞ of exact exchange (DD-r²SCAN), the middle-range hybrid HISS and plain r²SCAN. Each has its own band edges and its own curves, along the line between the two charges' minima. A small v is a vacancy. HSE06's levels passed their lab check, missing 55 measured ones, mostly in Si, Ge and GaN, by 0.13 eV on average (10% of the gap), while HISS's and r²SCAN's failed it. HSE06's differences within a host missed by 0.14 eV, nearly their own mean size, its only three in oxides were about 0.4 eV too shallow, and no gate oxide or silicon nitride was checked."], "members": [{"member": "B_Ga–v_N", "note": "+2 is never the stable charge. Its own record has further notes.", "HSE06": 0.69, "DD-r²SCAN": 0.96, "HISS": 1.16, "r²SCAN": 0.14}, {"member": "B_Ga–Be_i", "note": "+1 is never the stable charge. It's outside the gap in r²SCAN.", "HSE06": 3.14, "DD-r²SCAN": 3.3, "HISS": 3.59, "r²SCAN": 2.49}, {"member": "B_Ga–P_N", "note": "+2 is never the stable charge. +1 is never the stable charge. Its own record has further notes. It's outside the gap in r²SCAN.", "HSE06": 0.62, "DD-r²SCAN": 0.73, "HISS": 1.01}, {"member": "B_Ga–Mn_Ga", "note": "Its own record has further notes.", "HSE06": 0.67, "HISS": 0.81, "r²SCAN": 0.56}, {"member": "As_N–B_Ga", "note": "Its own record has further notes. It's outside the gap in r²SCAN.", "HSE06": 0.5, "DD-r²SCAN": 0.61, "HISS": 0.87, "r²SCAN": -0.2}]}, {"quantity": "the mean of the two charges' relaxation energies, in eV", "methods_and_checks": ["DFT, in supercells of 120 to 224 sites, with the screened hybrid HSE06, r²SCAN with 1/ε∞ of exact exchange (DD-r²SCAN), the middle-range hybrid HISS and plain r²SCAN. Each has its own band edges and its own curves, along the line between the two charges' minima. A small v is a vacancy. These missed their lab check: 20 in HSE06, mostly in GaN, were too large by 0.17 eV on average (53% of their mean), as an offset and not a factor, though changes within a host were good to 28%."], "members": [{"member": "B_Ga–v_N", "note": "+2 is never the stable charge. Its own record has further notes. r²SCAN's rests on an extended curve.", "HSE06": 0.98, "HISS": 1.09, "r²SCAN": 0.87}, {"member": "B_Ga–Be_i", "note": "+1 is never the stable charge. HSE06's, DD-r²SCAN's, HISS's and r²SCAN's rest on an extended curve.", "HSE06": 1.06, "DD-r²SCAN": 1.21, "HISS": 1.32}, {"member": "B_Ga–P_N", "note": "+2 is never the stable charge. +1 is never the stable charge. Its own record has further notes. r²SCAN's rests on an extended curve.", "HSE06": 1.57, "DD-r²SCAN": 1.61, "HISS": 1.85}, {"member": "B_Ga–Mn_Ga", "note": "Its own record has further notes.", "HSE06": 0.98, "DD-r²SCAN": 0.98}, {"member": "As_N–B_Ga", "note": "Its own record has further notes. r²SCAN's rests on an extended curve.", "HSE06": 1.35, "DD-r²SCAN": 1.38, "HISS": 1.61, "r²SCAN": 1.09}]}, {"quantity": "the classical barrier to capturing an electron, in eV, where the level is in the gap and the curves give one under 2.5", "methods_and_checks": ["DFT, in supercells of 120 to 224 sites, with the screened hybrid HSE06, r²SCAN with 1/ε∞ of exact exchange (DD-r²SCAN), the middle-range hybrid HISS and plain r²SCAN. Each has its own band edges and its own curves, along the line between the two charges' minima. A small v is a vacancy. These missed their lab check: half of 16 in HSE06 were 0.12 to 2.3 eV where the measured activation energy is under 0.09, so a high one doesn't show that the real capture is slow."], "members": [{"member": "B_Ga–v_N", "note": "+2 is never the stable charge. Its own record has further notes. DD-r²SCAN's and HISS's rest on an extended curve."}, {"member": "B_Ga–Be_i", "note": "+1 is never the stable charge. HSE06's, DD-r²SCAN's and HISS's rest on an extended curve."}, {"member": "B_Ga–P_N", "note": "+2 is never the stable charge. +1 is never the stable charge. Its own record has further notes."}, {"member": "B_Ga–Mn_Ga", "note": "Its own record has further notes. HSE06's, DD-r²SCAN's, HISS's and r²SCAN's rest on an extended curve."}, {"member": "As_N–B_Ga", "note": "Its own record has further notes. HSE06's rests on an extended curve."}]}, {"quantity": "the classical barrier to capturing a hole, in eV, where the level is in the gap and the curves give one under 2.5", "methods_and_checks": ["DFT, in supercells of 120 to 224 sites, with the screened hybrid HSE06, r²SCAN with 1/ε∞ of exact exchange (DD-r²SCAN), the middle-range hybrid HISS and plain r²SCAN. Each has its own band edges and its own curves, along the line between the two charges' minima. A small v is a vacancy. These missed their lab check: half of 16 in HSE06 were 0.12 to 2.3 eV where the measured activation energy is under 0.09, so a high one doesn't show that the real capture is slow."], "members": [{"member": "B_Ga–v_N", "note": "+2 is never the stable charge. Its own record has further notes.", "HSE06": 0.02, "DD-r²SCAN": 0.0, "HISS": 0.0}, {"member": "B_Ga–Be_i", "note": "+1 is never the stable charge."}, {"member": "B_Ga–P_N", "note": "+2 is never the stable charge. +1 is never the stable charge. Its own record has further notes."}, {"member": "B_Ga–Mn_Ga", "note": "Its own record has further notes.", "DD-r²SCAN": 0.04}, {"member": "As_N–B_Ga", "note": "Its own record has further notes.", "HSE06": 0.07, "DD-r²SCAN": 0.01, "HISS": 0.02}]}]}